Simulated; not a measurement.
{"formula": "Bi5O2S5", "space_group": "C2/m", "property": "electric field gradients and quadrupole couplings", "method": {"name": "r²SCAN", "program": "dft", "known_error": "In our tests on 74 crystals, 83 quadrupole couplings of various elements lay typically 10% from the measured ones, and within 25% four times in five, though small ones can be far off."}, "notes": ["The gradients are for atoms at rest. Vzz is the tensor's principal value of largest size. A coupling is the size of eQVzz/h, for the isotope's tabulated quadrupole moment Q (Stone, IAEA, INDC(NDS)-0833, 2021, and for Bi arXiv:2503.19488). A site's number counts its element's sites in the structure's order. The gradients are calculated with harder PAW data than usual, which can change the gradients at elements other than Bi by about a tenth.", "Spin–orbit coupling is left out, which can move the gradients at and beside Bi. In our tests it moved some heavy elements' by next to nothing, and Bi's in Bi₂Se₃ by over half."], "caution": "Some of these results are doubtful; see the notes after them.", "structure": {"cell": {"a": 12.919, "b": 3.981, "c": 11.308, "beta": 108.56}, "sites": [["Bi", "2a", 0, 0, 0], ["Bi", "4i", 0.1134, 0, 0.4062], ["Bi", "4i", 0.3567, 0, 0.1875], ["O", "4i", 0.0453, 0, 0.8041], ["S", "2d", 0, 0.5, 0.5], ["S", "4i", 0.2573, 0, 0.6422], ["S", "4i", 0.3387, 0, 0.9476]], "relaxed_in": "r²SCAN", "starting_structure": "a calculated one from the Alexandria database"}, "values": {"sites": {"Bi1": {"Vzz_1e21_V_per_m2": 19.6, "asymmetry": 0.34, "Vzz_axis": "towards a neighbouring O", "isotope": "209Bi", "quadrupole_coupling_size_MHz": 200, "highest_NQR_line_MHz": 33.0}, "Bi2": {"Vzz_1e21_V_per_m2": 4.13, "asymmetry": 0.57, "Vzz_axis": "along c", "isotope": "209Bi", "quadrupole_coupling_size_MHz": 42.1, "highest_NQR_line_MHz": 6.83}, "Bi3": {"Vzz_1e21_V_per_m2": 37.4, "asymmetry": 0.53, "Vzz_axis": "along b", "isotope": "209Bi", "quadrupole_coupling_size_MHz": 382, "highest_NQR_line_MHz": 62.2}, "O": {"Vzz_1e21_V_per_m2": 5.03, "asymmetry": 0.44, "isotope": "17O", "quadrupole_coupling_size_MHz": 3.11, "highest_NQR_line_MHz": 0.902}, "S1": {"Vzz_1e21_V_per_m2": -7.75, "asymmetry": 0.33, "isotope": "33S", "quadrupole_coupling_size_MHz": 13.0, "highest_NQR_line_MHz": 6.62}, "S2": {"Vzz_1e21_V_per_m2": -1.46, "asymmetry": 0.07, "isotope": "33S", "quadrupole_coupling_size_MHz": 2.45, "highest_NQR_line_MHz": 1.22}, "S3": {"Vzz_1e21_V_per_m2": 2.79, "asymmetry": 0.47, "isotope": "33S", "quadrupole_coupling_size_MHz": 4.68, "highest_NQR_line_MHz": 2.42}}}, "ground_state": {"method": "r²SCAN", "program": "dft", "energy_above_hull_meV_per_atom": 134, "magnetic_order": "none"}, "notes_on_the_results": {"notes": ["By Löwdin's projections, Bi1's p orbital along the axis of Vzz holds 0.61 electrons, and the two across it 0.71 each on average; Bi2's p orbital along the axis of Vzz holds 0.70 electrons, and the two across it 0.71 each on average; Bi3's p orbital along the axis of Vzz holds 0.57 electrons, and the two across it 0.75 each on average. These counts move charge from anions to cations, so they compare only between sites with like neighbours, and to about 0.03 electron. In our tests an imbalance of under 0.2 electron followed the gradient poorly.", "At O, S1, S2 and S3, a coarser mesh of k-points may change the gradient by up to a quarter, or by 0.04 × 10²¹ V/m² where it is small."]}, "run_times": {"this_property": ["r²SCAN single point with electric field gradients, 2 runs (12 atoms, 800 eV cutoff): 36 s (400 k-points) and 60 s (800 k-points) on 16 vCPUs (AMD EPYC).", "r²SCAN single point (12 atoms, 400 k-points): 19 s on 16 vCPUs (AMD EPYC).", "Together these used 31 vCPU-minutes."]}}